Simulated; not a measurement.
{"material": "amorphous Si₅₈Mg₄₂ oxynitride with 41% N", "family": "silicate glasses and oxynitrides", "design": {"base": "Si", "second": "Mg", "second_percent": 42, "third": null, "third_percent": 0, "fourth": null, "fourth_percent": 0, "nitrogen": 41}, "nominal_atomic_percent": {"Mg": 18.17, "N": 23.26, "O": 33.47, "Si": 25.1}, "method": "One cell of this glass, which learned potentials quenched from the melt and DFT then relaxed. One cell's values scatter about the glass's. Springs kept the hot anions from pairing. So fast a quench leaves more disorder than a real glass has, and the composition may really crystallise or unmix. VASP then calculated the cells in r²SCAN+rVV10 at one k-point, without spin. A cell counts as relaxed if no force is over 0.15 eV/Å. A learned potential proposes how the ions follow a strain or a field, and directions in which it slides are pinned. That can leave one cell's modulus a fifth too high. The moduli are Voigt's averages, an upper bound. Neighbours are counted within 1.32 times the cation's usual distance to its three nearest anions, and their means are over the cations. The mean bond length averages each kind of bond's median. The formation energy is from the elements' crystals and molecules, whose runs had their own cutoff and k-meshes, with no correction. The electrons' responses are plain r²SCAN's. The spectrum is of independent electrons on a finer mesh, with the empty bands raised by HSE06's shift. Tauc's line is fitted where α is 30,000 to 200,000 per cm, and no gap is given where it ends well below the cells' lowest transitions. The index is at 633 nm, from ε∞ in a finite field, with that spectrum's dispersion.", "check_against_measurements": {"summary": "Against measurements on dense films and bulk glasses of oxides and oxynitrides, this method's mean error, and its root-mean-square error in a change, were: density 1% low and 5% (45 cases); Young's modulus 18% low and 21% (29 cases); index 1% high and 3% (34 cases); dielectric constant κ 3% low and 37% (76 cases); Tauc gap 13% low and 23% (31 cases, and 1 with no value). Over amorphous materials of all sorts, they were 1% high and 2% for 50 bond lengths, and 1% high and 13% for 53 coordination numbers. No formation energy or thermal conductivity was compared.", "properties": {"density": {"bar": "met", "least_change_taken_as_resolved": "12%"}, "Young's modulus": {"bar": "missed, with an error in a change of 21% (23% among films), against a bar of 11% and 64% for predicting no change", "least_change_taken_as_resolved": "26%"}, "refractive index": {"bar": "missed, with an error in a change of 4.1% among films, against a bar of 3.5% and 19% for predicting no change", "least_change_taken_as_resolved": "7%"}, "dielectric constant κ": {"bar": "missed, with an error in a change of 37% (45% among films), against a bar of 15% and 90% for predicting no change", "least_change_taken_as_resolved": "45%"}, "Tauc gap": {"bar": "missed, with an error in a change of 23%, against a bar of 9% and 39% for predicting no change", "least_change_taken_as_resolved": "26%"}, "mean bond length": {"bar": "missed, with an error in a change of 2.7% among films, against a bar of 2% and 22% for predicting no change", "least_change_taken_as_resolved": "4%"}, "mean coordination number": {"bar": "missed, with an error in a change of 13% (15% among films), against a bar of 10% and 69% for predicting no change", "least_change_taken_as_resolved": "17%"}}}, "atoms_in_the_cell": {"Mg": 19, "N": 24, "O": 35, "Si": 26}, "density_g_per_cm3": 2.933, "youngs_modulus_gpa": 153.649, "mean_coordination": 4.244, "mean_bond_length_angstrom": 1.857, "formation_energy_ev_per_atom": -2.189, "static_dielectric_constant": 8.96, "refractive_index": 1.784, "tauc_gap_ev": 5.093, "bulk_modulus_gpa": 110.293, "shear_modulus_gpa": 60.596, "electronic_dielectric_constant": 3.115, "hse06_gap_between_levels_at_gamma_ev": 4.476, "failures": [], "structure_from_the_learned_potential": {"cubic_cell_side_angstrom": 10.591, "positions_angstrom": {"Mg": [[2.951, 6.482, 6.973], [8.032, 4.092, 9.372], [0.854, 6.476, 4.613], [2.101, 1.434, 5.713], [6.514, 9.434, 3.465], [5.16, 2.345, 4.866], [3.359, 9.447, 2.76], [5.63, 8.628, 6.855], [0.115, 10.145, 4.224], [10.397, 5.739, 8.929], [3.149, 6.011, 2.17], [1.972, 4.392, 0.238], [5.956, 10.19, 9.819], [10.539, 3.35, 6.428], [6.754, 6.762, 1.796], [3.302, 9.242, 8.798], [4.913, 4.753, 9.993], [8.506, 7.563, 3.973], [0.473, 8.764, 10.149]], "N": [[9.507, 9.996, 0.3], [4.77, 0.928, 0.339], [2.093, 3.307, 6.964], [9.276, 4.585, 5.078], [9.126, 7.067, 6.247], [8.772, 3.012, 2.754], [9.209, 2.48, 10.539], [4.996, 8.181, 9.63], [5.825, 0.262, 7.801], [9.734, 9.447, 6.772], [8.572, 5.85, 2.601], [2.458, 2.895, 4.386], [1.289, 9.633, 2.15], [1.507, 7.811, 6.219], [8.272, 1.124, 6.851], [4.116, 5.071, 8.016], [3.723, 9.373, 6.849], [3.28, 3.131, 9.768], [7.254, 9.323, 5.488], [10.128, 7.532, 1.107], [7.233, 8.153, 8.023], [4.833, 2.733, 2.791], [8.938, 0.415, 4.016], [4.921, 6.741, 6.09]], "O": [[4.031, 7.909, 1.67], [6.879, 1.522, 4.567], [6.781, 2.889, 8.47], [2.38, 8.296, 10.121], [4.994, 10.52, 2.937], [10.227, 0.724, 8.754], [7.442, 7.921, 0.154], [0.341, 1.749, 1.892], [4.6, 4.031, 5.709], [2.323, 5.468, 5.372], [1.997, 10.176, 4.855], [6.992, 1.138, 1.988], [0.235, 1.338, 6.228], [9.353, 4.634, 7.691], [0.096, 7.616, 8.541], [7.665, 0.583, 9.45], [6.947, 5.122, 6.657], [9.072, 5.526, 10.332], [4.035, 1.316, 5.993], [5.835, 4.988, 1.377], [4.489, 5.547, 3.52], [1.527, 6.829, 2.744], [3.6, 8.151, 4.363], [0.036, 4.451, 1.368], [7.965, 8.695, 2.388], [10.368, 8.177, 3.843], [2.74, 1.251, 2.357], [6.519, 5.794, 9.453], [1.979, 0.734, 0.009], [3.33, 0.634, 8.58], [6.137, 7.467, 3.637], [1.549, 4.967, 8.989], [2.675, 4.069, 1.965], [6.76, 4.315, 3.862], [3.457, 5.963, 0.193]], "Si": [[8.417, 4.456, 3.609], [7.061, 1.37, 8.09], [5.514, 4.352, 2.806], [0.587, 8.101, 2.396], [9.864, 2.904, 1.411], [1.453, 0.616, 1.544], [9.182, 0.851, 10.061], [3.753, 7.576, 0.106], [3.042, 2.796, 2.862], [3.409, 1.475, 10.05], [4.302, 0.379, 7.227], [2.666, 8.919, 5.613], [2.771, 3.997, 8.363], [8.569, 5.361, 6.424], [9.839, 0.518, 7.205], [4.821, 6.94, 4.439], [9.592, 5.82, 1.236], [2.857, 3.959, 5.585], [7.868, 0.368, 5.355], [8.198, 8.523, 6.733], [5.286, 5.194, 6.749], [6.571, 7.4, 9.356], [5.322, 1.189, 1.916], [0.002, 7.98, 6.968], [8.729, 8.691, 0.955], [8.003, 1.558, 3.221]]}}, "structure_relaxed_by_dft": {"cubic_cell_side_angstrom": 10.574, "positions_angstrom": {"Mg": [[2.938, 6.452, 6.998], [8.011, 4.096, 9.354], [0.864, 6.467, 4.595], [2.11, 1.424, 5.704], [6.485, 9.405, 3.477], [5.157, 2.345, 4.849], [3.347, 9.436, 2.762], [5.622, 8.61, 6.852], [0.129, 10.127, 4.201], [10.383, 5.724, 8.923], [3.148, 6.002, 2.166], [1.963, 4.398, 0.234], [5.96, 10.16, 9.801], [10.532, 3.343, 6.411], [6.733, 6.762, 1.799], [3.296, 9.23, 8.79], [4.895, 4.746, 9.983], [8.475, 7.559, 3.976], [0.465, 8.761, 10.125]], "N": [[9.499, 10.0, 0.315], [4.761, 0.91, 0.327], [2.086, 3.285, 6.953], [9.262, 4.571, 5.069], [9.107, 7.054, 6.252], [8.759, 3.01, 2.734], [9.199, 2.497, 10.5], [4.985, 8.161, 9.617], [5.819, 0.249, 7.794], [9.722, 9.432, 6.761], [8.556, 5.849, 2.603], [2.456, 2.888, 4.374], [1.287, 9.619, 2.164], [1.509, 7.791, 6.216], [8.261, 1.125, 6.838], [4.115, 5.041, 8.006], [3.721, 9.356, 6.84], [3.259, 3.119, 9.765], [7.244, 9.309, 5.483], [10.104, 7.533, 1.104], [7.224, 8.157, 8.024], [4.826, 2.725, 2.772], [8.932, 0.414, 4.007], [4.917, 6.726, 6.095]], "O": [[4.04, 7.897, 1.682], [6.865, 1.515, 4.547], [6.759, 2.891, 8.449], [2.373, 8.311, 10.137], [4.986, 10.5, 2.932], [10.219, 0.723, 8.738], [7.423, 7.917, 0.162], [0.334, 1.749, 1.869], [4.59, 4.02, 5.697], [2.315, 5.461, 5.375], [2.003, 10.155, 4.845], [6.987, 1.134, 1.964], [0.242, 1.329, 6.206], [9.344, 4.619, 7.681], [0.097, 7.604, 8.536], [7.657, 0.587, 9.432], [6.941, 5.109, 6.646], [9.045, 5.53, 10.316], [4.046, 1.305, 5.967], [5.814, 4.992, 1.372], [4.475, 5.531, 3.526], [1.52, 6.809, 2.73], [3.599, 8.128, 4.356], [0.038, 4.46, 1.359], [7.94, 8.693, 2.391], [10.349, 8.16, 3.844], [2.732, 1.254, 2.335], [6.51, 5.777, 9.437], [1.969, 0.711, 10.572], [3.319, 0.638, 8.554], [6.141, 7.437, 3.649], [1.554, 4.971, 8.963], [2.672, 4.069, 1.956], [6.75, 4.307, 3.852], [3.436, 5.96, 0.19]], "Si": [[8.408, 4.447, 3.598], [7.044, 1.368, 8.072], [5.502, 4.342, 2.801], [0.583, 8.089, 2.392], [9.849, 2.916, 1.395], [1.441, 0.61, 1.535], [9.172, 0.864, 10.043], [3.748, 7.571, 0.114], [3.033, 2.793, 2.849], [3.394, 1.464, 10.03], [4.301, 0.378, 7.211], [2.669, 8.895, 5.606], [2.766, 3.974, 8.35], [8.558, 5.344, 6.414], [9.827, 0.52, 7.191], [4.816, 6.919, 4.447], [9.57, 5.826, 1.237], [2.845, 3.949, 5.579], [7.86, 0.371, 5.341], [8.187, 8.517, 6.732], [5.279, 5.176, 6.743], [6.562, 7.386, 9.342], [5.313, 1.182, 1.903], [0.004, 7.965, 6.959], [8.708, 8.693, 0.958], [7.999, 1.552, 3.199]]}}, "run_times": ["melt and quench on the learned potential PET-MAD-S 1.6 (with VASP's single points, to correct its pressure), 6 runs (101 to 104 atoms): 4,515 to 10,788 s each on 4 vCPUs (AMD EPYC, Intel Xeon).", "r²SCAN+rVV10 relaxation in VASP, 6 runs (101 to 104 atoms): 200 to 408 s each on 16 vCPUs (AMD EPYC).", "r²SCAN response to a field in VASP, 4 runs (102 to 104 atoms): 570 to 1,303 s each on 16 vCPUs (AMD EPYC).", "r²SCAN+rVV10 force constants in VASP, 4 runs (102 to 104 atoms): 397 to 778 s each on 16 vCPUs (AMD EPYC, Intel Xeon).", "r²SCAN+rVV10 elastic constants in VASP, 6 runs (101 to 104 atoms): 472 to 1,268 s each on 16 vCPUs (AMD EPYC, Intel Xeon).", "HSE06 levels in VASP, 4 runs (102 to 104 atoms): 96 to 156 s each on 16 vCPUs (AMD EPYC).", "r²SCAN optical spectrum in VASP, 4 runs (102 to 104 atoms): 348 to 773 s each on 16 vCPUs (AMD EPYC)."]}